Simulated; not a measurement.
{"formula": "Ru2MnSi", "space_group": "P4/mmm", "property": "magnetocrystalline anisotropy and orbital moments", "method": {"name": "r²SCAN with spin–orbit coupling, in the projected form, by second variation, summed by tetrahedra", "program": "dft", "known_error": "On 20 ferromagnetic metals in our tests, given their measured structures and orders, it had the measured easy direction for 16 and the anisotropy constant within a factor of two for 10, but another order can reverse its sign. r²SCAN has no unique form for spins that can tilt. On 60 random magnets with small cells, in the DFT code but with smearing, older PAW data and coarser k-meshes, the spin–orbit part in its multicollinear form, which we trust less, differed from the projected form's by a median of 21%, and had the other sign for 6. In the projected form, second variation came within 10% of self-consistent runs for 56 of the 58 of those that had both."}, "notes": ["The anisotropy field is 2K/M, the magnetic hardness is √(K/μ₀M²), and the bound on the energy product is for a coercivity as large as that field.", "The anisotropy is for 0 K, and includes the dipolar energy. We haven't tested the orbital moments against measurements.", "The remaining notes are on the crystal's structure and ground state.", "r²SCAN can give a metal moments that are too large, or that the real one lacks, and can choose the wrong order."], "values": {"anisotropy_constant_MJ_per_m3": 0.89, "anisotropy_energy_meV_per_magnetic_atom": 0.28, "easy_axis": "c", "direction_is_clear_of_the_k_point_error": true, "anisotropy_field_T": 3.2, "magnetic_hardness_parameter": 1.52, "bound_on_the_energy_product_kJ_per_m3": 96, "spin_magnetisation_T": 0.69, "orbital_moments_μB": {"spins along c": {"Ru": 0.023, "Mn": 0.03}, "spins along a": {"Ru": 0.014, "Mn": 0.027}}}, "structure": {"cell": {"a": 4.147, "c": 2.957}, "sites": [["Ru", "2e", 0, 0.5, 0.5], ["Mn", "1a", 0, 0, 0], ["Si", "1c", 0.5, 0.5, 0]], "relaxed_in": "r²SCAN", "starting_structure": "a calculated one from the Open Quantum Materials Database"}, "ground_state": {"method": "r²SCAN", "program": "dft", "energy_above_hull_meV_per_atom": 43, "magnetic_order": "ferromagnetic"}, "notes_on_the_results": {"notes": ["Spin–orbit coupling is added to the collinear state by second variation. In r²SCAN the spin moments within atomic spheres are Ru −0.10, Mn 3.24 μB.", "The easy axis is c. Spins at right angles to it, along a, cost 0.283 meV per magnetic atom more, so K = 0.89 MJ/m³, to within about 0.06 from the k-points and how they are summed.", "In meV per magnetic atom, the energy along a less that along c is made of +0.224 from spin–orbit coupling in second variation with smearing, +0.016 from removing the smearing and +0.042 from the dipolar fields between the atoms (without a sample's shape). Half the change in each element's spin–orbit energy is Ru +0.256, Mn −0.044, Si +0.002. That splits what two elements cause together equally between them, and would add up to the first part if second order were exact.", "Orbital moments are means over a site's atoms, projected on orthogonalised (Löwdin) atomic orbitals, in second variation, and positive where parallel to the atom's spin.", "The dipolar part is summed over the spin density of the run without spin–orbit coupling. It leaves out each atom's field on itself, taking an atom to be all the points that lie nearest to it. With touching spheres as the atoms, it would be +0.040 meV per magnetic atom, in place of +0.042.", "In its projected form, r²SCAN sees the spin density only along the direction that is being tested, so a tilt of the spins away from that direction has no exchange field.", "The finest k-mesh has 8,424 points. The directions' energies are summed on it by tetrahedra, which have no smearing but converge more slowly with the k-mesh. The density, the spin and orbital moments and the elements' shares have a Gaussian smearing of 0.1 eV. The PAW data and the cutoff, of 528 eV, are the defaults of the DFT code.", "The remaining notes are on the crystal's structure and ground state.", "The crystal lies 43 meV per atom above another structure of this formula, one from the Materials Project in space group Fm-3m."]}, "run_times": {"this_property": ["r²SCAN single point (4 atoms, 1,053 k-points, spin-polarised): 8 s on 4 vCPUs (Intel Xeon).", "NumPy and SciPy, dipolar sum over the spin density: 2 s on 4 vCPUs (Intel Xeon).", "r²SCAN single point with force-theorem magnetic anisotropy, continued from the converged state (4 atoms, 1,053 k-points, 8,424-point k-mesh for the non-self-consistent bands, spin-polarised): 88 s on 4 vCPUs (Intel Xeon).", "Together these used 6.5 vCPU-minutes."]}}